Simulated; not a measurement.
{"formula": "Sc6Pd2In", "space_group": "Immm", "property": "electric field gradients and quadrupole couplings", "method": {"name": "r²SCAN", "program": "our DFT code", "known_error": "In our tests on 74 crystals, 83 quadrupole couplings of various elements lay typically 10% from the measured ones, and within 25% four times in five, though small ones can be far off."}, "notes": ["The gradients are for atoms at rest. Vzz is the tensor's principal value of largest size. A coupling is the size of eQVzz/h, for the isotope's tabulated quadrupole moment Q (Stone, IAEA, INDC(NDS)-0833, 2021). A site's number counts its element's sites in the structure's order.", "Spin–orbit coupling is left out, which can move the gradients at and beside In. In our tests it moved some heavy elements' by next to nothing, and Bi's in Bi₂Se₃ by over half."], "caution": "Some of these results are doubtful; see the notes after them.", "values": {"sites": {"Sc1": {"Vzz_1e21_V_per_m2": 1.96, "asymmetry": 0.51, "isotope": "45Sc", "quadrupole_coupling_size_MHz": 10.4, "highest_NQR_line_MHz": 2.17}, "Sc2": {"Vzz_1e21_V_per_m2": -0.81, "asymmetry": 0.08, "isotope": "45Sc", "quadrupole_coupling_size_MHz": 4.29, "highest_NQR_line_MHz": 0.918}, "Sc3": {"Vzz_1e21_V_per_m2": -3.47, "asymmetry": 0.39, "isotope": "45Sc", "quadrupole_coupling_size_MHz": 18.4, "highest_NQR_line_MHz": 3.89}, "Pd1": {"Vzz_1e21_V_per_m2": 21.0, "asymmetry": 0.41, "isotope": "105Pd", "quadrupole_coupling_size_MHz": 334, "highest_NQR_line_MHz": 97.4}, "Pd2": {"Vzz_1e21_V_per_m2": -14.0, "asymmetry": 0.6, "isotope": "105Pd", "quadrupole_coupling_size_MHz": 224, "highest_NQR_line_MHz": 63.3}, "In1": {"Vzz_1e21_V_per_m2": 4.6, "asymmetry": 0.05, "Vzz_axis": "along b", "isotope": "115In", "quadrupole_coupling_size_MHz": 85.8, "highest_NQR_line_MHz": 14.3}, "In2": {"Vzz_1e21_V_per_m2": 3.05, "asymmetry": 0.22, "Vzz_axis": "along b (towards a neighbouring Pd)", "isotope": "115In", "quadrupole_coupling_size_MHz": 56.9, "highest_NQR_line_MHz": 9.45}}}, "structure": {"cell": {"a": 8.957, "b": 9.072, "c": 9.671}, "sites": [["Sc", "8l", 0, 0.2948, 0.237], ["Sc", "8m", 0.2077, 0, 0.1737], ["Sc", "8n", 0.2903, 0.3132, 0], ["Pd", "4g", 0, 0.1549, 0], ["Pd", "4i", 0, 0, 0.3612], ["In", "2b", 0, 0.5, 0.5], ["In", "2d", 0.5, 0, 0.5]], "relaxed_in": "r²SCAN", "starting_structure": "a calculated one from the Alexandria database"}, "ground_state": {"method": "r²SCAN", "program": "our DFT code", "energy_above_hull_meV_per_atom": 38, "magnetic_order": "none"}, "notes_on_the_results": {"notes": ["By Löwdin's projections, In1's p orbital along the axis of Vzz holds 1.05 electrons, and the two across it 1.08 each on average; In2's p orbital along the axis of Vzz holds 0.94 electrons, and the two across it 1.03 each on average. These counts move charge from anions to cations, so they compare only between sites with like neighbours, and to about 0.03 electron. In our tests an imbalance of under 0.2 electron followed the gradient poorly.", "The gradient at Pd1 and Pd2 is what is left of large parts that cancel. In our repeats of gradients over 0.3 × 10²¹ V/m² that passed our other checks, our DFT code's and VASP's sizes differed by over a quarter at 3 of 36 sites of Pd and 12 of 55 of Pt.", "At Sc1, Sc2, Sc3, Pd1 and Pd2, a coarser mesh of k-points may change the gradient by up to a quarter, or by 0.04 × 10²¹ V/m² where it is small."]}, "run_times": {"this_property": ["Our DFT code, r²SCAN single point with electric field gradients, 2 runs (18 atoms): 20 s (6×6×6 k-mesh) and 34 s (500 k-points) on 16 vCPUs (AMD EPYC).", "Our DFT code, r²SCAN single point (18 atoms, 6×6×6 k-mesh): 22 s on 16 vCPUs (AMD EPYC).", "Together these used 20 vCPU-minutes."]}}